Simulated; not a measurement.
{"formula": "Re", "space_group": "P6_3/mmc", "property": "sound speeds, the Debye temperature, and rough estimates of the thermal conductivity", "method": {"name": "Christoffel's equation for sound, starting from the crystal as relaxed in PBEsol", "program": "dft", "run_in": "PBEsol", "by_quantity": ["Debye temperature, longitudinal speed of sound, transverse speed of sound: PBEsol, from the elastic constants"], "in_general": "The elastic constants, from strained cells in the ground state's own method, give the speeds and the Debye temperature. Cahill's model gives the conductivity of a glass, and Slack's formula a rough one for the crystal, with no scattering calculated and the anharmonicity guessed from Poisson's ratio. In our test on 51 measured crystals, with r²SCAN's elastic constants, Slack's was typically off by a factor of 2.6, either way. The ground state's own program gives the stresses. Our own scripts fit the elastic constants to them, and apply the published formulas."}, "values": {"longitudinal_sound_speed_of_a_polycrystal_in_km/s": 5.51, "shear_sound_speed_of_a_polycrystal_in_km/s": 2.98, "Debye_mean_of_the_sound_speeds_in_km/s": 3.33, "highest_sound_speed_in_any_direction_in_km/s": 5.81, "lowest_sound_speed_in_any_direction_in_km/s": 2.85, "acoustic_impedance_of_a_polycrystal_in_MRayl": 117.1, "Debye_temperature_from_the_elastic_constants_in_K": 405, "least_lattice_thermal_conductivity_at_300_K_by_Cahill's_model_in_W/(m_K)": 0.95, "lattice_thermal_conductivity_at_300_K_by_Slack's_formula_in_W/(m_K)": null}, "structure": {"cell": {"a": 2.75, "c": 4.443}, "sites": [["Re", "2c", "1/3", "2/3", 0.25]], "relaxed_in": "PBEsol", "starting_structure": "a measured one from the Crystallography Open Database"}, "notes_on_the_results": {"notes": ["Sound, from the elastic constants by the DFT code's PBEsol: in a polycrystal 5.51 km/s lengthwise and 2.98 in shear, from a bulk modulus of 394 GPa, a shear modulus of 189 GPa and a density of 21.25 g/cm³. Its acoustic impedance is 117.1 MRayl.", "The three waves' speeds in km/s are 5.56, 2.93 and 2.85 along a; 5.81, 2.85 and 2.85 along c. Over all directions they range from 2.85 to 5.81.", "Debye temperature: 405 K, from a mean speed of 3.33 km/s, which is over the single crystal's directions and weights the slowest waves most.", "Cahill's model gives 0.95 W/(m K) at 300 K for the conductivity that its lattice would have as a glass, which is roughly the least that it could have.", "In PBEsol it is a metal, whose electrons carry and scatter heat, so Slack's estimate is left out."]}, "run_times": {"this_calculation": ["PBEsol relaxation in a fixed cell for the elastic constants, 2 runs (2 atoms, 17,100 k-points, 1 step): 6 to 9 s each on 4 vCPUs.", "PBEsol relaxation in a fixed cell for the elastic constants, 2 runs (2 atoms, 17,100 k-points): 16 s (3 steps) and 26 s (5 steps) on 16 vCPUs (AMD EPYC).", "Together these used 12 vCPU-minutes."]}}